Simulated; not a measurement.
{"formula": "Sc12InAl3", "space_group": "P4/mmm", "property": "magnetic ground state among collinear orders", "method": {"name": "r²SCAN", "program": "dft", "known_error": "On metals with no moment on V to Ni or in an f shell in our tests, it told rightly whether a magnet has a net moment or is an antiferromagnet in 4 of 7, gave moments to 7 of 18 that have no magnetic order, and made weak magnets' moments several times too large. Its competing phases and elements may have used any of our builds. Put on one zero, their energies agreed within 0.13 meV per atom in nine of ten, but about one magnetic run in fifty ended in another state."}, "notes": ["The moments are spins alone, and a site's is that within a sphere whose radius is about 0.4 of its atom's shortest bond.", "A label such as Sc1 counts that element's sites, in the structure's order.", "The polarisation is averaged over about 0.1 eV.", "r²SCAN can give a metal moments that are too large, or that the real one lacks, and can choose the wrong order."], "caution": "Some of these results are doubtful; see the notes after them.", "values": {"magnetic_order": "ferromagnetic", "kind_of_order_is_decided_in_this_method": true, "net_moment_μB_per_formula_unit": 7.16, "magnetisation_T": 0.23, "site_moments_μB": {"Sc1": 0.41, "Sc2": 0.45, "Sc3": 0.45, "Sc4": 0.45, "Sc5": 0.43, "In": -0.07, "Al1": -0.06, "Al2": -0.06}, "spin_polarisation_at_fermi_level_percent": 60, "list_of_orders": [{"order": "parallel spins", "energy_meV_per_magnetic_atom": 0}, {"order": "spins opposed in none of the Sc1–Sc4 pairs at 3.20 Å and all of the Sc2–Sc3 pairs at 4.43 Å (0.5 μB on only 2/3 of the Sc)", "energy_meV_per_magnetic_atom": 6.7}, {"order": "spins opposed in none of the Sc2–Sc5 pairs at 3.14 Å, all of the Sc1–Sc4 pairs at 3.20 Å, none of the Sc4–Sc5 pairs at 4.41 Å and none of the Sc2–Sc3 pairs at 4.43 Å", "energy_meV_per_magnetic_atom": 6.7}]}, "structure": {"cell": {"a": 4.464, "c": 17.841}, "sites": [["Sc", "1a", 0, 0, 0], ["Sc", "1b", 0, 0, 0.5], ["Sc", "2g", 0, 0, 0.2516], ["Sc", "4i", 0, 0.5, 0.1286], ["Sc", "4i", 0, 0.5, 0.3761], ["In", "1c", 0.5, 0.5, 0], ["Al", "1d", 0.5, 0.5, 0.5], ["Al", "2h", 0.5, 0.5, 0.2516]], "relaxed_in": "r²SCAN", "starting_structure": "a calculated one from the Alexandria database"}, "ground_state": {"method": "r²SCAN", "program": "dft", "energy_above_hull_meV_per_atom": 31}, "notes_on_the_results": {"notes": ["By their coarse meshes of k-points, the list's energies can be several meV off.", "This is the lowest state found from 33 collinear starts. The list's distances and energies, per Sc, are from rougher runs with fewer k-points, on the structure relaxed from parallel spins. With the two compared states relaxed and with the full k-points, the best other state (spins opposed in all of the Sc2–Sc5 pairs at 3.14 Å, none of Sc1–Sc4 at 3.20 Å, none of Sc4–Sc5 at 4.41 Å and all of Sc2–Sc3 at 4.43 Å) lies 6.1 meV per Sc higher. The list leaves out further states, from +8.1 up."]}}